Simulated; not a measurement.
{"formula": "Na2ThAs2", "space_group": "P-3m1", "property": "band gap under pressure", "method": {"name": "r²SCAN+rVV10, from cells of slightly less and more volume with the shape and atoms relaxed, at 0 K", "program": "dft", "known_error": "In our tests of r²SCAN on nine mostly stiff crystals without moments, the gap's dE/d ln V was on average 1.0 eV from the measured one and its dE/dP 7 meV per GPa, though a soft crystal's error per GPa can be many times that."}, "notes": ["The slopes leave out spin–orbit coupling, which can change them.", "The remaining notes are on the crystal's structure and ground state.", "The gap in r²SCAN+rVV10 is typically 20 to 30% too narrow, by our tests."], "caution": "Some of these results are doubtful; see the notes after them.", "structure": {"cell": {"a": 4.477, "c": 7.509}, "sites": [["Na", "2d", "1/3", "2/3", 0.3795], ["Th", "1a", 0, 0, 0], ["As", "2d", "1/3", "2/3", 0.7924]], "relaxed_in": "r²SCAN+rVV10", "starting_structure": "a calculated one from the Alexandria database"}, "values": {"gap_slope_with_pressure_meV_per_GPa": 5.1, "gap_slope_with_log_volume_eV": -0.24, "least_direct_gap_slope_with_log_volume_eV": -0.11, "hydrostatic_bulk_modulus_GPa": 47.8}, "ground_state": {"method": "r²SCAN+rVV10", "program": "dft", "energy_above_hull_meV_per_atom": 0, "band_gap_eV": 1.6, "band_gap_with_spin_orbit_eV": 1.52, "magnetic_order": "none"}, "notes_on_the_results": {"notes": ["With 2% less and more volume (steps of 0.02 in ln V), and the shape and atoms relaxed, the pressure changes by +1.01 and −0.90 GPa, which is a bulk modulus of 47.8 GPa. Each 1% of volume changes a by 0.25% and c by 0.51%.", "The r²SCAN+rVV10 gap changes by +4 meV when squeezed and by −5 meV when stretched, so dE/d ln V is −0.24 eV and dE/dP is 5.1 meV per GPa.", "The least direct gap changes by +2 meV when squeezed and by −3 meV when stretched, so its dE/d ln V is −0.11 eV and its dE/dP is 2.3 meV per GPa.", "A slope of under 1 eV in the volume is within the method's error, so even its sign is unsure."]}, "run_times": {"this_property": ["r²SCAN+rVV10 relaxation in a fixed cell, 5 runs (5 atoms, 375 k-points): from 5 s to 12 s (both of those: 4 steps) on 16 vCPUs, summing to 41 s.", "r²SCAN+rVV10 single point with band energies, 3 runs (5 atoms, 75 k-points, bands at 51 k-points): 9 to 13 s each on 4 vCPUs (Intel Xeon), summing to 32 s.", "Together these used 13 vCPU-minutes."]}}